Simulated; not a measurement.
{"property": "adsorption energy", "adsorbate": "MeOH", "adsorbate_name": "methanol", "adsorbate_formula": "CH4O", "surface": "Ru(0001), with a full layer of H in fcc hollows", "series": ["Adsorption of water and the alcohols, ROH, on Ru(0001), with a full layer of H in fcc hollows, changing the group R", "Adsorption of MeOH on Ru(0001), changing how the surface is ended"], "definition": "The energy of the slab with one adsorbate, less those of the relaxed clean slab and the free adsorbate, so that a negative one means binding. It has no zero-point, thermal or spin–orbit term.", "method": "Plane-wave PAW DFT, with a dipole correction and Gaussian smearing of 0.2 eV, extrapolated to none. r²SCAN+rVV10 relaxed the slabs at a cutoff of 570 eV with a shifted 2×2 mesh, and their energies are single points with a shifted 3×3 mesh. rev-vdW-DF2 and vdW-DF2 each relaxed the lowest structure and its references again, with no search of its own (so a looser form may be lower in it) and with the slab scaled to its own lattice, at 510 eV (570 for vdW-DF2). The free adsorbate is in a box, at Γ with 0.01 eV of smearing. The DFT code's cutoffs are the middle of a smooth edge, and its single points have its search for lower electronic states. The slab's runs have no spin.", "slab": "The slab was cut from the bulk crystal, with 4 atomic layers. The lowest 2 are held at the bulk's places. Its cell has 64 Ru and 16 H, and one adsorbate on one side, which is 0.99 per nm².", "search": "The learned potential PET-MAD with D3 and another learned potential proposed poses from 208 starts and 48 further moves. DFT took a few steps in 10 trials, and went on to relax 4. The search was for the whole molecule, and didn't look for its reactions, whose products may lie much lower. Starts were put in contact, so a barrier may lie between the gas and a structure here.", "known_errors": "This sort of face wasn't checked against measurements. On others r²SCAN+rVV10 mostly bound small adsorbates too strongly, with mean errors of 23% for atoms, radicals and CO on bare metals, 31% for other molecules there and 41% on bare conducting compounds. Against the RPA on its own structures, on Cu, Ru, Mo and TiN, r²SCAN+rVV10 bound molecules more strongly by 0.42 eV on average (44%, in 38 cases), and atoms and radicals by 0.45 eV (12%, in 17). rev-vdW-DF2 did so by 21% and 13%. In 70 random cases, two searches that were at least as thorough as this one differed by over 0.05 eV in five (by up to 1.2 eV, or about 50%), and in a sixth only one of them found a minimum with the molecule whole. So a lower structure is missed in a few per cent or more. In 25 cases, 1.3 to 2 times the area moved the energy by 0.02 eV on average (1%), and 0.19 at most. On ten metallic faces two more held layers moved CO's and O's energies by 0.06 eV on average (2%), and by 0.13 at most.", "adsorption_energy_eV": {"r²SCAN+rVV10": -0.31, "rev-vdW-DF2": -0.25, "vdW-DF2": -0.24}, "agreement": "The 3 functionals agree on the sign. They span 0.07 eV, or 23% of r²SCAN+rVV10's value.", "in_r²SCAN+rVV10": {"geometry": {"about": "A bond here is a distance within 0.4 Å of the sum of two covalent radii, or 0.3 Å with H.", "binding": "No atom of it is within bonding distance of the surface, and it has no ordinary hydrogen bond.", "pair_that_comes_nearest_to_a_bond_ang": {"adsorbate O to surface Ru": 3.01}, "height_of_its_lowest_O_over_the_outermost_Ru_ang": 3.02, "its_most_changed_bonds_free_and_adsorbed_ang": {"C–O": [[1.42, 1.424]], "O–H": [[0.96, 0.963]], "C–H": [[1.095, 1.096], [1.095, 1.094], [1.088, 1.089]]}, "largest_move_in_the_slab_but_for_H_ang": {"Ru": 0.01}, "shortest_distance_to_its_periodic_images_ang": 8.06}, "parts_of_the_energy_eV": {"straining_the_slab": 0.02, "straining_the_adsorbate": 0.0, "joining_the_two_in_those_shapes": -0.33}, "rVV10's_term_within_the_whole_eV": -0.2, "bader_charges_e": {"net_on_the_adsorbate's_atoms": 0.01}, "dipole_of_the_free_adsorbate_debye": 1.6, "work_function_clean_and_covered_eV": [5.08, 4.65], "d_band_centre_of_the_clean_site_from_the_fermi_level_eV": {"Ru": -1.82}, "vibrations": {"about": "Harmonic and unscaled. The slab is fixed. Modes against the surface are rough, and those under 100 cm⁻¹ aren't listed.", "free_per_cm": [3829, 3113, 3035, 2982, 1507, 1494, 1472, 1373, 1172, 1082, 1041, 301], "adsorbed_per_cm": [3780, 3108, 3048, 2981, 1495, 1481, 1462, 1360, 1164, 1074, 1024, 377, 145, 135], "change_of_zero_point_energy_on_adsorption_eV": 0.03}, "structure": {"about": "In Å, from the slab's nearest atom, with z along the outward normal.", "cell_ang": [[10.788, 0.0, 0.0], [-5.394, 9.343, 0.0], [0.0, 0.0, 24.0]], "adsorbate": ["C 1.26 -0.40 2.65", "O 1.34 0.87 2.01", "H 1.05 -0.29 3.72", "H 0.49 -1.03 2.19", "H 2.23 -0.88 2.51", "H 0.47 1.29 2.04"], "nearest_atoms_of_the_slab": ["H 0.00 0.00 0.00", "H 1.41 2.45 0.01", "H 2.81 0.00 0.01", "H 1.41 -2.29 0.02", "H -1.27 2.36 0.03", "Ru 1.41 0.82 -1.00", "H -1.29 -2.31 0.02", "Ru 0.06 -1.52 -1.02", "H 4.11 -2.30 0.02", "Ru -1.29 0.82 -1.01", "Ru 0.06 3.15 -1.01", "Ru 2.76 -1.52 -1.01", "H 4.09 2.36 0.03"]}}, "as_the_other_functionals_relaxed_it": {"rev-vdW-DF2": {"lattice_longer_by_percent": 0.5, "distance_from_its_O_to_Ru_ang": 3.17}, "vdW-DF2": {"lattice_longer_by_percent": 3.6, "distance_from_its_O_to_Ru_ang": 3.32}}, "orbital_levels_from_the_vacuum_eV": {"about": "An empty level within 1.2 eV of the vacuum is left out.", "r²SCAN+rVV10": {"free_adsorbate": {"highest_filled": -6.6}}}, "runs_below": "They are those on the slab with its adsorbate, and any that ran out of memory. The references' had like inputs, and are left out with their warnings. The first steps were stopped after six on purpose, which the DFT code can call a failure.", "run_times": ["relaxations with a learned potential, and not DFT (86 atoms): 9 s on one shared H100.", "search for poses with the learned potential PET-MAD-S 1.6.0 and D3 (86 atoms): 1,285 s on 16 vCPUs (AMD EPYC).", "r²SCAN+rVV10 first steps from several poses in the DFT code, 3 runs (86 atoms): 506 to 952 s each on 8 vCPUs (AMD EPYC).", "r²SCAN+rVV10 relaxation, 3 runs (86 atoms): 99 to 716 s each on 8 vCPUs (AMD EPYC).", "r²SCAN+rVV10 forces at displaced structures, for vibrations, in the DFT code (86 atoms): 3,074 s on 8 vCPUs (AMD EPYC).", "r²SCAN+rVV10 single point, 2 runs (86 atoms): 384 to 510 s each on 8 vCPUs (AMD EPYC).", "rev-vdW-DF2 relaxation (86 atoms): 194 s on 8 vCPUs (AMD EPYC).", "rev-vdW-DF2 single point (86 atoms): 108 s on 8 vCPUs (AMD EPYC).", "vdW-DF2 relaxation (86 atoms): 477 s on 8 vCPUs (AMD EPYC).", "vdW-DF2 single point (86 atoms): 108 s on 8 vCPUs (AMD EPYC)."]}